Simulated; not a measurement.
{"formula": "Be(H2PO2)2", "space_group": "P4_12_12", "property": "point defect", "of": {"defect": "H vacancy", "site_is_one_of": [["H", "8b", 0.0075, 0.1623, 0.1851], ["H", "8b", 0.018, 0.4378, 0.3543]]}, "method": {"name": "HSE06 supercell at one k-point, with the atoms held where r²SCAN+rVV10 left them after a search in PBEsol, and corrected for its size", "program": "VASP 6.6.1, with our DFT code for the band gap and the permittivities, and pydefect 0.10.1 for the correction", "known_error": "Seven anion vacancies' levels were 0.5 eV from measured ones on average."}, "notes": ["Charges from +1 to −1 were calculated, in a supercell of 176 atoms whose images lie 10.0 Å apart. There, at one mean-value k-point, away from Γ, VASP relaxed seven defect structures with PBEsol, and then, with r²SCAN+rVV10, the best at each charge that the defect held. A relaxation stops, often at its first step in the second functional, once it is predicted to gain under 4 meV more in the first or 8 meV in the second, and that gain is counted. One that runs out of steps may have up to 50 meV left. The size correction (after Kumagai and Oba) uses a static permittivity of 3.9 to 4.2 by axis.", "Only the nearest neighbours are listed, so longer bonds may be left out.", "The remaining notes are on the crystal's structure and ground state.", "The gap in r²SCAN+rVV10 is typically 20 to 30% too narrow, by our tests."], "caution": "Some of these results are doubtful; see the notes after them.", "structure": {"cell": {"a": 4.998, "c": 19.024}, "sites": [["Be", "4a", 0.01, 0.01, 0], ["H", "8b", 0.0075, 0.1623, 0.1851], ["H", "8b", 0.018, 0.4378, 0.3543], ["P", "8b", 0.0036, 0.4411, 0.1752], ["O", "8b", 0.0565, 0.2197, 0.9362], ["O", "8b", 0.0617, 0.7113, 0.9715]], "relaxed_in": "r²SCAN+rVV10", "starting_structure": "a measured one from the Crystallography Open Database"}, "values": {"host_band_gap_eV": 7.52, "stable_charges": [1, -1], "transition_levels": [{"charges": "+1/-1", "above_valence_band_eV": 4.05, "below_conduction_band_eV": 3.46}]}, "ground_state": {"method": "r²SCAN+rVV10", "program": "our DFT code", "energy_above_hull_meV_per_atom": 32, "magnetic_order": "none"}, "notes_on_the_results": {"notes": ["VASP then ran HSE06 on three of the defect's structures and on the perfect cell, with the atoms held. Those are the states that were stable in r²SCAN or might become so, and the hybrid hasn't tested any other charge. The valence-band top is the perfect cell's highest level, moved by r²SCAN's step from its k-point to the true top, and the gap of 7.5 eV is HSE06's by our DFT code.", "As the Fermi level rises through the gap, the defect's charge goes from +1 to −1. (+1/−1) lies 4.05 eV above the valence-band top and 3.46 eV below the conduction-band bottom. It takes more than one electron at once (negative U), and there the charge 0 lies 0.38 eV higher.", "Counting from the valence-band top, the study from r²SCAN+rVV10's energies, in the same gap, has (+1/−1) at 4.00 eV.", "At a charge of +1, one O atom nearby moves 1.3 Å towards the site, and then has 1 P at 1.48 Å and 1 Be at 1.70 Å, while 4 other O atoms move 0.8 to 1.3 Å towards the site. At a charge of −1, one O atom nearby moves 1.4 Å, and then has 1 P at 1.50 Å and 1 Be at 1.63 Å, while 3 other O atoms move 0.9 to 1.2 Å.", "It didn't settle on every site, so a lower one may have been missed.", "HSE06 often makes so wide a gap too narrow, by a few tenths of an eV or, in the widest, by over 2 eV, so levels may lie further from one edge or both than is given, and one just inside the true gap may be missed.", "The remaining notes are on the crystal's structure and ground state.", "Its volume ends 6% smaller than in the measured structure from which it began. The calculation leaves out thermal and zero-point expansion."]}, "run_times": {"this_property": ["Our DFT code, r²SCAN single point (44 atoms, 32 k-points): 18 s on 4 vCPUs (AMD EPYC).", "Our DFT code, r²SCAN single point (44 atoms, 98 k-points): 16 s on 16 vCPUs (AMD EPYC).", "Our DFT code, r²SCAN single point with band energies (44 atoms, 32 k-points, bands at 26 k-points): 21 s on 16 vCPUs (AMD EPYC).", "Our DFT code, r²SCAN single point with band energies (44 atoms, 32 k-points, bands at 3 k-points): 21 s on 4 vCPUs (AMD EPYC).", "Our DFT code, HSE06 single point (44 atoms, 16 k-points): 65 s on 16 vCPUs (Intel Xeon).", "Our DFT code, r²SCAN single point with band energies (44 atoms, 36 k-points, bands at 4 k-points): 23 s on 4 vCPUs (Intel Xeon).", "Our DFT code, r²SCAN DFPT Γ-point phonons, permittivity and Born charges with their ground state (44 atoms, 32 k-points, further k-points of its own for the field's response): 2.6 min on 16 vCPUs (Intel Xeon).", "pydefect, finite-size charge corrections, 8 runs: 2 to 3 s each on 4 vCPUs, summing to 18 s.", "Its runs, timed or not, include those on the perfect crystal, and the semilocal search for the defect's structures."]}}